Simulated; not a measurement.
{"formula": "MgCd7O8", "space_group": "P3m1", "property": "point defect", "of": {"defect": "Li on Cd's site", "site": ["Cd", "1b", "1/3", "2/3", 0.4919]}, "method": {"name": "r²SCAN supercell at one k-point, searched from several starting structures in PBEsol, relaxed in VASP, given its energies by single points in our DFT code, corrected for its size, and set against HSE06's band edges", "program": "VASP 6.6.1 for the supercells' structures, with our DFT code for their energies, our DFT code for the band edges and the permittivity, and pydefect 0.10.1 for the correction", "known_error": "Twenty-four acceptors' levels were 0.26 eV from measured ones on average, and mostly too deep, and localised holes were up to 0.8 eV too deep; formation energies were 0.5 eV off for Schottky and Frenkel pairs, nearly all in halides, and a like calculation of neutral oxygen vacancies was 0.8 eV off. All those tests but the oxygen vacancies' had VASP's energies for the supercells, and not our DFT code's. The cells weren't relaxed again in our DFT code, which would usually change the energies only slightly."}, "notes": ["Charges from +1 to −1 were calculated, in a supercell of 96 atoms whose images lie 11.2 Å apart. There, at one mean-value k-point, away from Γ, VASP relaxed twelve defect structures with PBEsol, and then, with r²SCAN, the best at each charge that the defect held. A relaxation stops, often at its first step in the second functional, once it is predicted to gain under 4 meV more in the first or 8 meV in the second, and that gain is counted. One that runs out of steps may have up to 50 meV left. The size correction (after Kumagai and Oba) uses a static permittivity of 9.7 to 11.0 by axis, from our DFT code's perturbation theory with r²SCAN. That functional gives this crystal a direct gap of only 0.51 eV, so the permittivity is a rough one, from a coarse k-mesh that avoids the points of high symmetry. Of three sites it is on the one that is lowest at a charge of −1, by 0.04 and 0.12 eV in PBEsol. Its other charges were started only there, and on another site its levels may differ.", "The remaining notes are on the crystal's structure and ground state.", "The gap of an oxide of Zn, Cd, In or tetravalent Sn in r²SCAN is often half the real one."], "caution": "Some of these results are doubtful; see the notes after them.", "values": {"host_band_gap_eV": 1.46, "stable_charges": null, "transition_levels": [{"charges": "+1/0", "above_valence_band_eV": null, "below_conduction_band_eV": null}, {"charges": "0/-1", "above_valence_band_eV": null, "below_conduction_band_eV": null}], "formation_energy_with_fermi_level_at_valence_band_top_eV": {"+1": null, "0": 1.76, "-1": 2.21}, "formation_energy_with_fermi_level_in_mid_gap_eV": null, "growth_for_these_energies": {"favours_the_defect": "most", "chemical_potentials_from_elements_at_0_K_eV": {"Li": -2.43, "Cd": -1.41}, "in_equilibrium_with": ["the phases into which the crystal would decompose, in its place", "O₂ gas at 1000 K and 1 bar", "solid CdO from the Materials Project", "solid Li₂CdO₂ from OQMD"]}, "unpaired_electrons": {"+1": null, "0": 1, "-1": 0}}, "structure": {"cell": {"a": 7.184, "c": 5.597}, "sites": [["Mg", "1a", 0, 0, 0], ["Cd", "1b", "1/3", "2/3", 0.4919], ["Cd", "3d", 0.5026, 0.4974, 0.9916], ["Cd", "3d", 0.8376, 0.1624, 0.498], ["O", "1a", 0, 0, 0.3512], ["O", "1b", "1/3", "2/3", 0.8873], ["O", "3d", 0.5019, 0.4981, 0.3877], ["O", "3d", 0.8464, 0.1536, 0.8947]], "relaxed_in": "r²SCAN", "starting_structure": "a calculated one, made by putting other elements into a structure from the Materials Project or the Crystallography Open Database and relaxing it with the learned potential PET-OMat"}, "ground_state": {"method": "r²SCAN", "program": "our DFT code", "energy_above_hull_meV_per_atom": 89, "magnetic_order": "none"}, "notes_on_the_results": {"notes": ["Aligned by the mean electrostatic potential, HSE06's valence-band top lies 0.67 eV below r²SCAN's, and its conduction-band bottom 0.30 eV above r²SCAN's, whose gap is 0.49 eV with the supercell's settings. Unless it is said below, a deep level stays put while those edges move, so its depth changes by that edge's shift.", "The formation energies and levels are from single points in our DFT code with r²SCAN, at the same k-point, on the structures that VASP relaxed: the perfect cell's and the defect's at charges of +1 and −1, and also as the trapped hole distorts it. The elements' energies are our DFT code's too, as the chemical potentials are. The structures, the spins, the orbitals that decide which states count and the relaxation that follows a capture are VASP's. So are r²SCAN's own gap and band edges above.", "The level (+1/0) isn't settled, since if the localised hole comes out too deep, it comes out too near the valence band. At the level (0/−1) the hole is localised on a single O (one with 3 Cd and 1 Li neighbours), though it is at the point of spreading. Its energy is taken from the orbital that it empties, in the distorted cell with that orbital filled, since r²SCAN would spread it out, and moves with the valence-band top from r²SCAN to HSE06. In our tests holes that spread this far over their neighbours came out 0.2 to 0.3 eV too deep in a cell of the usual size.", "At a charge of −1, it has 4 O at 2.01 Å, where Cd had 4 O at 2.18 to 2.21 Å. At a charge of +1, it has 4 O at 1.88 to 1.94 Å, where Cd had 4 O at 2.18 to 2.21 Å, and lies 0.4 Å off the site, and 2 O atoms have moved 1.1 Å off their sites, and two O have formed a bond of 1.52 Å. At a charge of 0 the defect has the localised hole. 40% of its orbital is on one O, with 6% on another O nearby. The first O's bond to Li, of 2.00 Å, lengthens by 0.28 Å, and its 3 bonds to Cd, of 2.16 to 2.19 Å, lengthen by 0.03 Å.", "These energies put the crystal 89 meV per atom above its competing phases of other formulas, so it is taken as level with them, which narrows the chemical potentials' range or fixes them.", "The following capture's numbers are only for information, and aren't settled, since the carrier is loosely trapped, and in GaN such a one's emission came out 0.8 eV too low. At a charge of 0 the defect can capture an electron from the conduction-band bottom, which frees 1.01 eV. The atoms then move, by 2.1 amu^½ Å in mass-weighted distance, and give 0.33 eV to phonons, so the emission peaks at 0.68 eV. Of that relaxation, 0.14 eV is the correction for the cell's size, mostly for the ions' polarisation beyond it. The motion and its forces are only those within the cell. By the forces that set off that motion, the phonons' mean energy is 39 meV, and so the Huang–Rhys factor is 8.4. That makes the band 0.27 eV wide at half its height in the cold, and 0.34 eV at 300 K. The two states' parabolas cross 0.35 eV up, which is the classical barrier to capture without light. Any error in HSE06's gap passes into these energies.", "O₂ is taken as no richer than at 1000 K and 1 bar, and all else is at 0 K. No growth is in equilibrium with so unstable a crystal. Its own atoms' chemical potentials are on average 0.09 eV higher than those that are used, and one element's may be many times that, which would shift the formation energies, but not the levels.", "The charge 0 is stable by only 0.12 eV, which is within this method's error, so it may not be stable at all. This Li has no valence electron left to give once the defect's charge is −1, so at +1 the further holes are on the host's atoms. Only the nearest neighbours are listed, so longer bonds may be left out.", "With two or more holes, this defect may have a lower structure than the search found, since two O atoms can then bond, and not every pair was tried. So the values that this is likeliest to change aren't given, and the others are for the structures that were found."]}, "run_times": {"this_property": ["Our DFT code, r²SCAN single point (16 atoms, 48 k-points): 10 s on 4 vCPUs (Intel Xeon).", "Our DFT code, HSE06 single point (16 atoms, 80 k-points): 66 s on 16 vCPUs (AMD EPYC).", "Our DFT code, r²SCAN single point with band energies (16 atoms, 96 k-points, bands at 4 k-points): 20 s on 4 vCPUs (AMD EPYC).", "Our DFT code, r²SCAN DFPT permittivity and Born charges with their ground state (16 atoms, 36 k-points): 3.5 min on 16 vCPUs (AMD EPYC).", "Our DFT code, r²SCAN DFPT Γ-point phonons with their ground state (16 atoms, 36 k-points): 27 min on 16 vCPUs (AMD EPYC).", "pydefect, finite-size charge corrections, 16 runs: 2 to 4 s each on 4 vCPUs, summing to 46 s.", "Our DFT code, r²SCAN single point, 4 runs (96 atoms, 1 k-point): from 42 s to 1.9 min (charged cell) on 4 vCPUs (Intel Xeon), summing to 4.6 min.", "Our DFT code, r²SCAN single point with band energies (16 atoms, 96 k-points, bands at 16 k-points): 27 s on 4 vCPUs (Intel Xeon).", "Its runs, timed or not, include those on the perfect crystal, and any on an element, but not those behind its hull of competing phases."]}}